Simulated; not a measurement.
{"formula": "Y6PdBr10", "space_group": "P-1", "property": "large polarons", "method": {"name": "r²SCAN+rVV10, by Fröhlich's model and Feynman's solution of it, from the band masses, the Born charges and the vibrations at Γ, with the response to a field in r²SCAN", "program": "dft", "known_error": "In our tests on six simple semiconductors and halides, the electrons' coupling lay within 20% of the value that follows from measurements in five (listed by Devreese, arXiv:cond-mat/0004497) and was half of it in CuCl (whose measured phonon we took from memory), and holes, edges of d or f bands and compounds of Pb, Bi or Po weren't tested."}, "notes": ["Spin–orbit coupling is left out. Where an edge is made of the levels of Br, other than s levels, it can change that carrier's mass severalfold, and the other values change with the mass.", "Masses are in electron masses, at the polar phonons' energy from each band edge, and α is the Fröhlich coupling. The model leaves out short-range forces, which can trap a carrier whatever its α.", "Here k is in the reciprocal vectors of the cell that is given."], "caution": "Some of these results are doubtful; see the notes after them.", "structure": {"cell": {"a": 7.213, "b": 9.058, "c": 9.062, "alpha": 108.76, "beta": 97.17, "gamma": 106.13}, "sites": [["Y", "2i", 0.0227, 0.6912, 0.9009], ["Y", "2i", 0.1254, 0.0423, 0.7455], ["Y", "2i", 0.3742, 0.1437, 0.1847], ["Pd", "1a", 0, 0, 0], ["Br", "2i", 0.0898, 0.371, 0.8206], ["Br", "2i", 0.2016, 0.7288, 0.637], ["Br", "2i", 0.2673, 0.084, 0.4645], ["Br", "2i", 0.373, 0.4702, 0.2781], ["Br", "2i", 0.4479, 0.8182, 0.0881]], "relaxed_in": "r²SCAN+rVV10", "starting_structure": "a calculated one from the Materials Project"}, "values": {"electron_frohlich_coupling": null, "electron_polaron_binding_meV": null, "electron_polaron_mass_m_e": null, "hole_frohlich_coupling": null, "hole_polaron_binding_meV": null, "hole_polaron_mass_m_e": null, "mean_longitudinal_polar_phonon_meV": 22}, "ground_state": {"method": "r²SCAN+rVV10", "program": "dft", "energy_above_hull_meV_per_atom": 14, "magnetic_order": "none"}, "notes_on_the_results": {"notes": ["ε∞ is 7.08 and ε₀ is 10.8, and 1/ε∞ − 1/ε₀, as a mean over directions, is 0.0490. The longitudinal polar modes that screen most lie between 13 and 29 meV.", "Electrons, at the zone-boundary point k = (0.5, −0.5, 0): the conductivity mass is 0.57, and α uses ⟨√m⟩² = 0.67. Summed over the polar modes, α is 1.03, and with a mean phonon of 22 meV the length √(ħ/2mω) is 16.2 Å. The polaron is bound by 22.8 meV, and its mass is 0.71. With the band's anisotropy, the coupling is taken to add to the polaron's mass as α = 1.23 would in a round band. By direction and band, the masses run from about 0.33 to 2.6 or more, so one mass stands for them only roughly. None of these numbers for the electrons counts as a value, since in r²SCAN+rVV10 another valley at a point near k = (0, 0, 0.5), or a flat stretch of the band, lies within 0.05 eV of their edge, and the model leaves that out.", "Holes, at the zone-boundary point k = (0.5, 0, 0): the conductivity mass is 0.90, and α uses ⟨√m⟩² = 0.98. Summed over the polar modes, α is 1.24, and with a mean phonon of 22 meV the length √(ħ/2mω) is 13.4 Å. The polaron is bound by 27.2 meV, and its mass is 1.2. With the band's anisotropy, the coupling is taken to add to the polaron's mass as α = 1.37 would in a round band. By direction and band, the masses run from about 0.52 to 1.8 or more, so one mass stands for them only roughly. None of these numbers for the holes counts as a value, since in r²SCAN+rVV10 another valley at the zone-boundary point k = (0.5, 0, −0.5), or a flat stretch of the band, lies within 0.05 eV of their edge, and the model leaves that out.", "With so narrow a calculated gap, ε∞ and a light band's mass can be far off, and the polarons' values with them.", "The remaining notes are on the crystal's structure and ground state.", "In r²SCAN+rVV10, a gap as narrow as this crystal's is often half the real one, or less."]}, "run_times": {"this_property": ["r²SCAN+rVV10 finite-difference Γ-point phonons with their ground state (17 atoms, 80 k-points): 13 min on 16 vCPUs (Intel Xeon).", "r²SCAN DFPT permittivity and Born charges with their ground state (17 atoms, 80 k-points, 150-point k-mesh for the density and further k-points of its own for the field's response): 9.7 min on 16 vCPUs (AMD EPYC).", "r²SCAN+rVV10 single point with band energies, 8 runs (17 atoms, 48 k-points): from 9 s (bands at 29 k-points) to 48 s (bands at 189 k-points) on 16 vCPUs (Intel Xeon), summing to 2.9 min.", "Together these used 6.7 vCPU-hours."]}}